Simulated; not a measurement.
{"formula": "Cu2Au8In", "space_group": "C2/m", "property": "plasma frequency and Fermi velocity", "method": {"name": "r²SCAN", "program": "The DFT code and BoltzTraP2 26.3.1", "known_error": "In our tests on 28 metals, its plasma frequencies missed the measured ones by 13% in the median and were mostly too high, most of all in the magnets Fe and FeSn, at 1.7 and 2.6 times the measured."}, "notes": ["BoltzTraP2 interpolated the bands from 14288 irreducible k-points. The sums over the Fermi surface are at 300 K, without spin–orbit coupling. The plasma frequency is Drude's, unscreened. All electrons are taken to have one mean free path λ, which isn't calculated. Correlations that make electrons heavier are left out."], "values": {"plasma_frequency_eV": 7.35, "rms_fermi_velocity_1e5_m_per_s": 11.3, "resistivity_times_mean_free_path_1e-16_ohm_m2": 10.7, "lowest_plasma_frequency_eV": 7.18, "highest_plasma_frequency_eV": 7.49, "resistivity_times_mean_free_path_along_best_axis_1e-16_ohm_m2": 10.2, "resistivity_times_mean_free_path_along_worst_axis_1e-16_ohm_m2": 11.2}, "structure": {"cell": {"a": 14.368, "b": 4.139, "c": 6.573, "beta": 108.61}, "sites": [["Cu", "4i", 0.2771, 0, 0.3564], ["Au", "4i", 0.1051, 0, 0.4647], ["Au", "4i", 0.1816, 0, 0.9239], ["Au", "4i", 0.35, 0, 0.7858], ["Au", "4i", 0.4534, 0, 0.2759], ["In", "2a", 0, 0, 0]], "relaxed_in": "r²SCAN", "starting_structure": "a calculated one from the Alexandria database"}, "ground_state": {"method": "r²SCAN", "program": "dft", "energy_above_hull_meV_per_atom": 13, "magnetic_order": "none"}, "notes_on_the_results": {"notes": ["The plasma frequency is 7.49 eV along b, 7.39 at 2° from [10−1] and 7.18 at 23° from the normal to the ab plane, with a root mean square of 7.35. On their own k-mesh, these sums have 0.27 states per eV and atom at the Fermi level.", "The resistivity times λ is 10.2 × 10⁻¹⁶ Ω m² along b, 10.7 at 10° from [10−1] and 11.2 at 31° from the normal to the ab plane, with a harmonic mean of 10.7."]}, "run_times": {"this_property": ["r²SCAN single point with band energies, 35 runs (11 atoms, 240 k-points): from 13 s (bands at 121 k-points) to 46 s (bands at 893 k-points) on 16 vCPUs (AMD EPYC), summing to 18 min.", "BoltzTraP2, band interpolation and Boltzmann transport, 4 runs (11 atoms, 5 bands): from 10 s (121 irreducible k-points) to 43 s (2,481 irreducible k-points) on 4 vCPUs (AMD EPYC), summing to 78 s.", "BoltzTraP2, band interpolation and Boltzmann transport, 2 runs (11 atoms, 5 bands): 2.7 min (6,959 irreducible k-points) and 17 min (14,288 irreducible k-points) on 32 vCPUs (AMD EPYC).", "Together these used 15 vCPU-hours."]}}